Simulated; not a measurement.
{"formula": "Hg2SnSiAs4", "space_group": "I-4", "property": "plasma frequency and Fermi velocity", "method": {"name": "r²SCAN+rVV10", "program": "The DFT code and BoltzTraP2 26.3.1", "known_error": "In our tests on 28 metals, its plasma frequencies missed the measured ones by 13% in the median and were mostly too high, most of all in the magnets Fe and FeSn, at 1.7 and 2.6 times the measured."}, "caution": "Some of these results are doubtful; see the notes after them.", "values": {"plasma_frequency_eV": null, "rms_fermi_velocity_1e5_m_per_s": null, "resistivity_times_mean_free_path_1e-16_ohm_m2": null}, "structure": {"cell": {"a": 5.995, "c": 11.52}, "sites": [["Hg", "2a", 0, 0, 0], ["Hg", "2c", 0, 0.5, 0.25], ["Sn", "2b", 0, 0, 0.5], ["Si", "2d", 0, 0.5, 0.75], ["As", "8g", 0.2289, 0.2697, 0.6332]], "relaxed_in": "r²SCAN+rVV10", "starting_structure": "a calculated one from the Open Quantum Materials Database"}, "ground_state": {"method": "r²SCAN+rVV10", "program": "dft", "energy_above_hull_meV_per_atom": 31, "magnetic_order": "none"}, "notes_on_the_results": {"notes": ["The sums over the Fermi surface are at 300 K, without spin–orbit coupling. The plasma frequency is Drude's, unscreened. All electrons are taken to have one mean free path λ, which isn't calculated. Correlations that make electrons heavier are left out. The figures below failed a check, so they are only a guide, and aren't given as values.", "The plasma frequency is 0.18 eV in the ab plane and 0.22 along c, with a root mean square of 0.19. The root-mean-square velocity is 4.80 × 10⁵ m/s.", "The resistivity times λ is 9300 × 10⁻¹⁶ Ω m² in the ab plane and 6600 along c, with a harmonic mean of 8200. A product of over 999 isn't given as a value, since it is only rough, and the k-mesh's noise can make it far too low.", "With under 0.02 states per eV and atom at the Fermi level the sums are unsure, since the k-meshes may miss or misjudge such small pockets of carriers. The valence and conduction bands overlap by next to nothing, if at all, so the number of carriers depends strongly on the temperature.", "These figures aren't settled: between the two densest k-meshes that were used, the lowest, the middle and the highest plasma frequency differ by 0.01, 0.01 and 0.03 eV, and their root mean square by 10%.", "A plasma frequency under 0.2 eV may be mostly the k-mesh's noise.", "A check of the slopes at some points suggests that the interpolation makes the plasma frequency about 6% too low.", "The remaining notes are on the crystal's structure and ground state.", "The ground state's bands, in r²SCAN+rVV10, touch or overlap only slightly, and that functional can close a real gap."]}, "run_times": {"this_property": ["r²SCAN+rVV10 single point with band energies (8 atoms, 128 k-points, bands at 67 k-points): 19 s on 4 vCPUs (AMD EPYC).", "r²SCAN+rVV10 single point with band energies, 12 runs (8 atoms, 128 k-points): from 14 s (bands at 146 k-points) to 1.9 min (bands at 2,822 k-points) on 16 vCPUs (AMD EPYC), summing to 9.2 min.", "BoltzTraP2, band interpolation and Boltzmann transport, 5 runs (8 atoms, 4 bands): from 2 s (146 irreducible k-points) to 36 s (2,795 irreducible k-points) on 4 vCPUs (AMD EPYC), summing to 52 s.", "BoltzTraP2, band interpolation and Boltzmann transport (8 atoms, 4 bands, 8,466 irreducible k-points): 3.8 min on 32 vCPUs (AMD EPYC).", "Together these used 4.6 vCPU-hours."]}}